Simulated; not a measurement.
{"formula": "FePd2Se2", "space_group": "Ibam", "property": "dilute substitutional solute", "of": {"solute": "Al"}, "method": {"name": "r²SCAN supercell, relaxed in a fixed cell and corrected for its strain", "program": "dft", "known_error": "In pure non-magnetic metals, plain r²SCAN missed 22 measured heats of solution by 0.13 eV on average and up to 0.5, 32 changes of volume by 0.6 Å³ and up to 3.8, with transition metals' the worst, and 18 bindings with a vacancy by 0.07 eV and up to 0.2, and all three heats at saturation were 0.3 to 0.7 eV too high; no compound was checked; no magnet was checked in this functional."}, "notes": ["One atom of Al took the place of one of Se or Pd or Fe in an antiferromagnetic supercell of 60 atoms that repeats every 10.0 Å, and the atoms were relaxed in the fixed cell. Each of five unlike sites was calculated.", "The remaining notes are on the crystal's structure and ground state.", "r²SCAN can give a metal moments that are too large, or that the real one lacks, and can choose the wrong order."], "caution": "The crystal's structure or ground state is in some doubt; see the notes after the results.", "structure": {"cell": {"a": 6.147, "b": 10.888, "c": 4.985}, "sites": [["Fe", "4a", 0, 0, 0.25], ["Pd", "8j", 0.1249, 0.3907, 0], ["Se", "8j", 0.2185, 0.1453, 0]], "relaxed_in": "r²SCAN", "starting_structure": "a calculated one from the Materials Project"}, "values": {"replaces": "Se", "heat_of_solution_from_its_element_eV": -1.04, "chemical_potential_of_the_replaced_atom_for_that_heat_from_its_element_eV": -0.63, "heat_of_solution_at_saturation_eV": 1.15, "change_of_volume_Å3_per_solute_atom": -1.2}, "ground_state": {"method": "r²SCAN", "program": "dft", "energy_above_hull_meV_per_atom": 90, "magnetic_order": "antiferromagnetic"}, "notes_on_the_results": {"notes": ["Its heat of solution on Se is −1.04 eV, counted from fcc Al (space group Fm-3m), so dissolving it gives off heat. By these energies the host lies above a mixture of other phases, and so can't grow in equilibrium. The conditions that those would set stand in for its growth, with a chemical potential, counted from the element at 0 K, of −0.63 eV for Se. The heat would be −0.74 eV on Se, −0.38 eV on Pd, −0.37 eV on Pd and −0.33 eV on Fe. At saturation the heat on Se is 1.15 eV, with chemical potentials, counted from the elements at 0 K, of −2.19 eV for Al and −0.63 eV for Se, in equilibrium with solid FeSe from the Materials Project, solid Pd₁₇Se₁₅ from the Materials Project, solid Pd₂Al from the Materials Project and solid Fe₂Pd₇ (structure by analogy). That heat depends on how stable solid Fe₂Pd₇ really is, for which only a predicted structure was used. The higher the heat at saturation, the less dissolves. The host lies 90 meV per atom above its competing phases of other formulas, and is taken as level with them for the chemical potentials, which is a convention: setting them by the host and some of those phases could move a heat by many times that much.", "With the Al on Se, relaxing moves the nearest atoms: 2 Fe by 0.03 Å outwards; 4 Pd by between 0.14 Å inwards and 0.10 Å outwards. The Al ends 0.14 Å off the site, and as nearest neighbours has 5 Pd at 2.49 to 2.67 Å and 2 Fe at 2.58 Å. By the cell's stress and the host's bulk modulus, each atom of Al would shrink the crystal by 1.2 Å³, or 7% of a mean atom's volume. The Al itself has next to no moment. The cell has a net moment of 0.12 μB.", "On Se the Al would change the volume by −0.2 Å³, and has 5 Pd at 2.50 to 2.65 Å and 2 Fe at 2.63 to 2.66 Å. On Pd it would change the volume by +3.6 Å³, and has 3 Pd at 2.49 to 3.00 Å, 5 Se at 2.63 to 2.98 Å and 2 Fe at 2.81 Å. On Pd it would change the volume by +4.0 Å³, and has 3 Pd at 2.49 to 2.81 Å, 5 Se at 2.63 to 2.98 Å and 2 Fe at 3.03 Å. On Fe it would change the volume by +3.9 Å³, and has 2 Fe at 2.46 to 2.51 Å, 4 Se at 2.54 Å and 4 Pd at 2.78 to 2.84 Å.", "No site between the atoms was calculated. Each cell was relaxed again after the Al had been pushed 0.3 Å off its place, so that no symmetry could hold it. That gained no more than 0.02 eV. A lower form may still have been missed. Zero-point motion and the entropy of vibrations are left out.", "The remaining notes are on the crystal's structure and ground state.", "In its magnetic order, a distortion strains the crystal by up to 0.5% and shifts atoms by up to 0.06 Å, which is averaged out in the structure that is given."]}, "run_times": {"this_property": ["Choice of a supercell: 2 s on 16 vCPUs (Intel Xeon).", "r²SCAN single point, 8 runs (spin-polarised): from 2.8 min (20 atoms, 450 k-points) to 29 min (60 atoms, 150 k-points) on 16 vCPUs, summing to 1.7 h.", "r²SCAN relaxation in a fixed cell, 15 runs (60 atoms, 18 k-points, spin-polarised): from 2.0 min (5 steps) to 14 min (8 steps) on 16 vCPUs, summing to 1.7 h.", "Together these used 54 vCPU-hours.", "Its runs, timed or not, include those on the perfect crystal, but not any shared ones behind its elements' energies and its competing phases."]}}